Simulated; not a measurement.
{"formula": "La7PdBr12", "space_group": "R-3", "property": "relaxed structure and formation energy", "method": {"name": "r²SCAN+rVV10", "program": "dft"}, "notes": ["The hull is built from a list of measured and predicted phases of these elements, in the same method. Most of those were relaxed by a learned potential and then loosely by DFT, which in a few left the potential's cell as it was.", "In our tests the cohesive energies of 22 transition metals missed by 0.4 eV per atom on average, and a compound carries its elements' errors in proportion.", "The states at the Fermi level are averaged over about 0.1 eV.", "A label such as La1 counts that element's sites, in the structure's order.", "Our list of phases has no other structure of this formula, so none was compared."], "values": {"formation_energy_eV_per_atom": -1.896, "energy_above_hull_meV_per_atom": 60, "cohesive_energy_eV_per_atom": 4.49, "band_gap_eV": 0.0, "states_at_fermi_level_per_eV_per_atom": 0.4, "unenhanced_sommerfeld_coefficient_mJ_per_K2_per_mol_of_atoms": 0.93, "density_g_per_cm3": 4.88, "volume_Å3_per_atom": 34.64, "magnetic_order": "none", "dimensions_of_bonding": 3, "is_polar": false, "nearest_neighbours_Å": {"La–Pd": 2.89, "La–Br": 3.03}, "neighbours": {"La1": "6 Br at 3.05 Å [LaBr₆ octahedron, angles 82 to 98°]", "La2": "1 Pd at 2.89 Å and 5 Br (1 at 3.03, 1 at 3.05 and 3 at 3.10 Å)", "Pd": "6 La at 2.89 Å [octahedron]", "Br1": "3 La (1 at 3.03, 1 at 3.05 and 1 at 3.10 Å)", "Br2": "3 La (1 at 3.05 and 2 at 3.10 Å)"}, "lowest_mixture_of_other_formulas": [{"formula": "La2Br5", "space_group": "P2_1/m", "share_of_atoms": 0.613, "formation_energy_eV_per_atom": -2.213, "structure_is_from": "the Materials Project"}, {"formula": "La8Pd4Br7", "space_group": "C2/m", "share_of_atoms": 0.237, "formation_energy_eV_per_atom": -1.515, "structure_is_by_analogy": true}, {"formula": "LaBr", "space_group": "P6_3/mmc", "share_of_atoms": 0.15, "formation_energy_eV_per_atom": -1.605, "structure_is_by_analogy": true}], "energy_above_that_mixture_meV_per_atom": 60}, "structure": {"cell": {"a": 15.427, "c": 10.084}, "sites": [["La", "3a", 0, 0, 0], ["La", "18f", 0.044, 0.1679, 0.3301], ["Pd", "3b", 0, 0, 0.5], ["Br", "18f", 0.0289, 0.5916, 0.1609], ["Br", "18f", 0.0503, 0.1913, 0.8511]], "relaxed_in": "r²SCAN+rVV10", "before_relaxation": {"source": "a calculated one from the Alexandria database", "space_group": "R-3", "cell": {"a": 15.722, "c": 10.273}, "sites": [["La", "3a", 0, 0, 0], ["La", "18f", 0.0408, 0.1662, 0.3336], ["Pd", "3b", 0, 0, 0.5], ["Br", "18f", 0.0294, 0.5852, 0.1597], ["Br", "18f", 0.0459, 0.1836, 0.848]]}}, "notes_on_the_results": {"notes": ["DFT reaches this structure both by itself and after a learned potential has taken the relaxation's first steps. No distortion of lower symmetry was looked for, except any that an order of spins or orbitals brings, so the crystal may be unstable against one.", "Through its 6 Br, La1 shares edges with 6 La. Through its 5 Br, La2 shares edges with 2 La, and corners with 6 La (La–Br–La 81 to 175°). That count leaves out Pd.", "The formation energy is relative to double hcp La, fcc Pd (ferromagnetic in r²SCAN+rVV10, unlike the real metal; the moments lower that metal by about 10 meV per Pd atom) and solid Br₂.", "No lower state came from starting with parallel spins. The relaxation ended with a net 0.43 μB in its cell of 20 atoms, which counts as only a trace, so the final run had no spin."], "on_the_method": {"known_error": "On compounds with a large volume per atom in our tests, it missed measured formation enthalpies by 0.06 eV per atom and volumes by 1.7% on average. Its competing phases and elements may have used any of our builds. Put on one zero, their energies agreed within 0.13 meV per atom in nine of ten, but about one magnetic run in fifty ended in another state."}}, "run_times": {"relaxation_and_ground_state": ["The learned potential PET-MAD, first guess at the structure, which DFT may not use (20 atoms): 12 s on 4 vCPUs (Intel Xeon).", "r²SCAN+rVV10 single point, 5 runs (20 atoms): from 13 s (3×3×3 k-mesh, spin-polarised) to 21 s (3×3×3 k-mesh, spin-polarised, light settings) on 16 vCPUs, summing to 86 s.", "r²SCAN+rVV10 single point (20 atoms, 3×3×3 k-mesh, light settings): 13 s on 4 vCPUs (Intel Xeon).", "r²SCAN+rVV10 relaxation, 4 runs (20 atoms): from 11 s (3×3×3 k-mesh, 6 steps) to 1.7 min (4×4×4 k-mesh, spin-polarised, 9 steps) on 16 vCPUs, summing to 3.8 min.", "r²SCAN+rVV10 single point with band energies (20 atoms, 4×4×4 k-mesh, bands at 84 k-points): 62 s on 16 vCPUs (Intel Xeon).", "Together these used 1.7 vCPU-hours."]}}